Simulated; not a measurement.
{"formula": "Ba3SrN2F2", "space_group": "Cm", "property": "piezoelectric response", "method": {"name": "r²SCAN, from the Berry phases and stresses of strained cells, the Born charges and the vibrations at Γ, at 0 K", "program": "dft", "known_error": "In our tests of r²SCAN on three crystals like wurtzite, d₃₃ was 2 to 20% from the measured one, and a soft crystal's coefficients, or those whose electrons' and atoms' parts largely cancel, can be much further off."}, "notes": ["The coefficients are the independent ones of one domain, in Voigt's notation, with x along a and y in the plane of a and b. e is for a held strain, and d for a free crystal. Both change sign in the inverted crystal.", "The remaining notes are on the crystal's structure and ground state.", "The gap in r²SCAN is typically 20 to 30% too narrow, by our tests."], "structure": {"cell": {"a": 13.252, "b": 3.918, "c": 6.832, "beta": 99.78}, "sites": [["Ba", "2a", 0, 0, 0], ["Ba", "2a", 0.2276, 0, 0.7363], ["Ba", "2a", 0.4973, 0, 0.4917], ["Sr", "2a", 0.7211, 0, 0.2358], ["N", "2a", 0.1115, 0, 0.3585], ["N", "2a", 0.6103, 0, 0.8665], ["F", "2a", 0.3428, 0, 0.1334], ["F", "2a", 0.8486, 0, 0.5698]], "relaxed_in": "r²SCAN", "starting_structure": "a calculated one, made by putting other elements into a structure from the Materials Project or the Crystallography Open Database and relaxing it with the learned potential PET-OMat"}, "values": {"largest_longitudinal_e_C_per_m2": 1.92, "largest_longitudinal_d_pC_per_N": 52.9, "largest_shear_d_pC_per_N": 111, "size_of_hydrostatic_d_pC_per_N": 4.9, "largest_longitudinal_g_mV_m_per_N": 119, "largest_thickness_coupling_k2_percent": 11.8, "largest_shear_thickness_coupling_k2_percent": 26.9, "largest_clamped_film_e31f_C_per_m2": 2.03, "largest_harvesting_figure_GPa": 9.6, "e_C_per_m2": {"e11": 0.49, "e12": 0.06, "e13": -0.16, "e15": -0.13, "e24": -0.4, "e26": 0.93, "e31": -0.5, "e32": -0.68, "e33": 1.49, "e35": 1.33}, "d_pC_per_N": {"d11": 10.1, "d12": -0.8, "d13": -6.0, "d15": -11.4, "d24": -8.2, "d26": 37.5, "d31": -19.6, "d32": -11.4, "d33": 34.7, "d35": 95.3}, "elastic_constants_GPa": {"C11": 74.1, "C12": 34.3, "C13": 34.7, "C22": 98.0, "C23": 36.3, "C33": 92.8, "C44": 29.8, "C55": 16.5, "C66": 23.9, "C15": 1.4, "C25": -1.6, "C35": -6.7, "C46": -4.3}}, "ground_state": {"method": "r²SCAN", "program": "dft", "energy_above_hull_meV_per_atom": 3, "magnetic_order": "none"}, "notes_on_the_results": {"notes": ["The longitudinal e is largest in size along (x, y, z) = (0.33, 0.00, 0.94), at +1.92 C/m². Of that, −0.20 comes from the electrons with the atoms held, and +2.12 from the atoms' shifts.", "A plate's most nearly longitudinal thickness vibration has a coupling k² of up to 11.8%, with the plate's normal along (x, y, z) = (0.54, 0.00, 0.84). Along it, the static permittivity with the cell held is 34.6, and the stiffness against stretching is 73 GPa. A shear thickness vibration's k² is up to 26.9%, with the normal along (x, y, z) = (−0.27, 0.00, 0.96). Its motion is along (x, y, z) = (0.98, 0.00, 0.22), with an e of 1.63 C/m² in size and a stiffness at zero field of 15.1 GPa. The static permittivity along that normal is 54.4.", "In a film that its substrate holds in the plane, the transverse coefficient e₃₁,f, which is the charge on its faces for a stretch in the plane, is up to 2.03 C/m² in size, with the film's normal along (x, y, z) = (0.30, 0.00, 0.95). With that normal, e₃₁,f is −2.03 C/m² for a stretch along (x, y, z) = (0.95, 0.00, −0.30), against −1.54 for one across that. Of the −2.03, +0.19 comes from the electrons with the atoms held, and −2.22 from the atoms' shifts. The harvesting figure e₃₁,f²/ε is up to 9.6 GPa, with the normal along (x, y, z) = (0.43, 0.00, 0.90), where e₃₁,f is 1.95 C/m² in size and the film's relative permittivity is 45.1.", "In size, the largest longitudinal d is 52.9 pC/N, along (x, y, z) = (0.37, 0.00, 0.93). The largest voltage coefficient g of a plate with electrodes on its faces, which is d over the free crystal's permittivity, both along its normal, is 119 mV m/N, along (x, y, z) = (0.65, 0.00, 0.76). The largest shear coefficient of any cut is 111 pC/N in size, with the field along (x, y, z) = (−0.24, 0.00, 0.97), and the shear in a plane that contains the field. The hydrostatic coefficient, which is the polarisation that an equal pressure on all sides gives, is 4.9 pC/N in size."]}, "run_times": {"this_property": ["r²SCAN DFPT Γ-point phonons, permittivity and Born charges with their ground state (8 atoms, 128 k-points, further k-points of its own for the field's response): 31 s on 16 vCPUs (AMD EPYC).", "r²SCAN DFPT Γ-point phonons with their ground state (8 atoms, 600 k-points): 75 s on 16 vCPUs (AMD EPYC).", "r²SCAN single point with Berry-phase polarisation, 5 runs (8 atoms, 405 k-points): 29 to 38 s each on 4 vCPUs (AMD EPYC), summing to 2.8 min.", "r²SCAN single point with Berry-phase polarisation, 4 runs (8 atoms, 405 k-points): 14 to 19 s each on 16 vCPUs (AMD EPYC), summing to 68 s.", "Together these used 58 vCPU-minutes."]}}